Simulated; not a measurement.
{"formula": "MnBrCl2", "space_group": "C2/m", "property": "magnetic ordering temperature, exchange couplings and magnons", "method": {"name": "r²SCAN+U+rVV10 (U = 1.7 eV on Mn) fit to collinear orders' energies, with a classical Monte Carlo", "program": "The DFT code and UppASD 6.0.2", "known_error": "On oxides and fluorides with a U it was mostly too low, and came within a quarter of the measured ordering temperature for 7 of 9 in our first test but only 1 of 11 in a second, where it gave 0.1 to 2 times the measured one, and it was far too high for a ferromagnetic iodide."}, "notes": ["The couplings are from the energies of collinear orders, with the relaxed crystal held. 23 runs were made, in cells of up to 32 atoms. The k-meshes have 30 to 96 points.", "The Curie–Weiss temperature is much rougher than an ordering temperature, and can have the wrong sign where couplings compete.", "A coupling's neighbours are the number of such pairs that an atom of its first site has, on average.", "With the same couplings, quantum spins S would have mean-field and Curie–Weiss temperatures (S + 1)/S times as large as these classical ones.", "With a U the couplings and magnons may still be too strong. Classical spins order too low, which can hide that in the temperature.", "The remaining notes are on the crystal's structure and ground state.", "In our tests on five chlorides and bromides, the gap in r²SCAN with a U was up to 1.5 eV too narrow.", "r²SCAN+U+rVV10 can choose the wrong magnetic order, or give one to a crystal that really has none."], "caution": "Some of these results are doubtful; see the notes after them.", "structure": {"cell": {"a": 6.398, "b": 10.441, "c": 6.03, "beta": 97.39}, "sites": [["Mn", "4g", 0, 0.1746, 0], ["Br", "4i", 0.1615, 0, 0.2461], ["Cl", "8j", 0.178, 0.3233, 0.228]], "relaxed_in": "r²SCAN+U+rVV10 (U = 1.7 eV on Mn)", "starting_structure": "a calculated one, made by putting other elements into a structure from the Materials Project or the Crystallography Open Database and relaxing it with the learned potential PET-OMat"}, "values": {"neel_temperature_K": 25, "mean_field_temperature_K": 58, "curie_weiss_temperature_K": -37, "model_keeps_the_order": true, "magnon_bandwidth_meV": 8.5, "fastest_magnon_speed_km_per_s": 3.2, "mean_spins_with_what_they_induce_μB": {"Mn": 4.0}, "chief_couplings": [{"pair": "Mn–Mn", "distance_Å": 3.57, "neighbours": 2, "spins": "opposed", "J_meV": -4.4}, {"pair": "Mn–Mn", "distance_Å": 3.65, "neighbours": 1, "spins": "opposed", "J_meV": -3.49}, {"pair": "Mn–Mn", "distance_Å": 6.12, "neighbours": 4, "spins": "parallel", "J_meV": 0.7}]}, "ground_state": {"method": "r²SCAN+U+rVV10", "program": "dft", "energy_above_hull_meV_per_atom": 99, "magnetic_order": "antiferromagnetic"}, "notes_on_the_results": {"notes": ["They are fitted to E = −Σ J e·e over pairs of unit vectors, so a positive J favours parallel spins. There are 7 couplings, out to 6.8 Å, which take in those of longer bonds. Of the couplings, 4 are too small to tell from none, and taken as none. The fit misses the energies by 0.72 meV per spin, where those energies span 13 meV per spin. So large a misfit could hide weak couplings that matter, so the results are rough.", "All of one atom's couplings add up to: Mn +15.1 meV. In such a sum each counts as positive where it favours this order. In the model, parallel spins lie 12 meV per spin above this order, with the structure held.", "In the model this order is stable against every small turn, so no spiral, canting or other order lies lower.", "In one direction its order has next to no stiffness, since its layers or chains are hardly coupled or since couplings cancel, and a lone layer or chain of such spins never quite orders. So the Monte Carlo's figure is only an estimate: the temperature at which the order spreads across the finite sample that was simulated, or across one of its layers. Whether and where the real crystal orders would depend on its anisotropy and on quantum fluctuations, which are left out.", "The magnons are from linear spin-wave theory without anisotropy. The long waves' speed in the slowest direction couldn't be settled."]}, "run_times": {"this_property": ["r²SCAN+U+rVV10 single point, 2 runs (8 atoms, 96 k-points, spin-polarised): 16 to 28 s each on 4 vCPUs (Intel Xeon).", "r²SCAN+U+rVV10 single point, 21 runs (spin-polarised): from 6 s (16 atoms, 50 k-points) to 37 s (32 atoms, 30 k-points) on 16 vCPUs, summing to 5.5 min.", "UppASD, classical Heisenberg Monte Carlo temperature scan with the model's ground state and spin waves (2 spins and 7 couplings per cell, supercells of some thousands of spins): 30 s on 16 vCPUs (AMD EPYC).", "Together these used 1.7 vCPU-hours."]}}